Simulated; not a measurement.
{"material": "amorphous B₀.₈Ti₀.₂O₁.₃₇N₀.₁₅ on Si", "family": "amorphous insulators on silicon, germanium and other cubic channels", "design": {"channel": "Si", "host": "B", "guest": "Ti", "share": 0.2, "nitrogen": 0.1}, "what": "one periodic stack of amorphous B₀.₈Ti₀.₂O₁.₃₇N₀.₁₅ and Si(001), with two interfaces", "formula": "Ti11B44N10O89Si88", "method": "A stack is periodic, with two abrupt interfaces on Si(001), and has no native oxide, interlayer, hydrogen or fixed charge. The insulator has just enough extra anions to take the electrons of the faces' cut bonds. The insulator was melted and quenched between the faces by the learned potential PET-MAD, with every mass set to 25 u, under restraints that keep the channel whole, its back bonds free of anions, the anions apart and the film unpolarised. Then r²SCAN relaxed it for up to about eight steps at one k-point, with the channel's inner planes held, and lined up the two sides by the potentials at their atoms. The insulator's edges are medians over 6 cells of the glass alone, which PET-MAD quenched and r²SCAN relaxed. They are from PBE0 with 1/ε∞ of exact exchange, in one snapshot of PET-MAD's zero-point and 300 K vibrations. The channel's edges are HSE06's at r²SCAN's lattice, with the valence edge raised as spin–orbit coupling raises r²SCAN's. The code is our DFT code, but for the channel's lattice and spin–orbit shift and the glass's ε∞, which are VASP's.", "check_against_measurements": {"summary": "This method failed its check, against internal photoemission from one group on 12 channels and photoemission from seven groups on silicon. Between channels, a change in the insulator's conduction edge over the channel's valence edge was 0.68 eV off (root mean square), where 0.5 was allowed and predicting no change gives 0.70. A change of insulator was 0.69 eV off for electrons, against 0.64, and 0.87 for holes, against 0.92. Without silica, both were about twice as far off as predicting no change. Against internal photoemission, the conduction edges of insulators other than silica lay 0.5 eV too low on silicon, on average, and 0.5 eV too high on germanium. Barriers for holes were 0.7 eV too high on average, and Al₂O₃'s and HfO₂'s on silicon 0.9 to 2.3 eV too high. Nine of the alloy channels weren't compared, SiGe among them. The channel's gap, which the barrier for electrons subtracts, is unchecked, as are the density, the permittivity and the bonds.", "properties": {}}, "caveats": ["The potential feels no long-range field, and it sets where the ions near the interface end up, and so the interface's dipole. Melting eight pairs again in r²SCAN moved their mean barriers by up to 0.7 eV, and the standard errors leave that out.", "A stack has a gap if r²SCAN gives it over 0.3 eV at its one k-point. The others are averaged in, and the mean is unsound if they are the majority.", "By our own rule, a cell is partly crystallised if its cations' strongest Bragg peak is over half a perfect crystal's. Glassy ones have 0.15 to 0.4 of it, and some lie between.", "The hybrid's gaps of these glasses can miss those of real films by about 2 eV either way. Silica's is 9.9 eV against a measured 8.9 (Afanas'ev and Stesmans, 2000)."], "this_stack": {"electron_barrier_ev": 1.084, "hole_barrier_ev": 4.58, "r2scan_gap_at_one_k_point_ev": 0.515}, "mean_of_all_stacks": {"electron_barrier_ev": 1.487, "hole_barrier_ev": 4.179, "percent_with_a_gap": 60.0}, "partly_crystallised": false, "strongest_bragg_peak_of_the_cations": 0.186, "mean_atom_of_the_channel_faces": {"bonds_to_insulator_anions": 2.0, "bonds_to_insulator_cations": 0.0, "bonds_along_the_face": 0.0, "share_with_under_four_bonds": 0.0}, "largest_force_left_ev_angstrom": 0.494, "quench_ps": 13.8, "structure_from_learned_potential": {"lattice_angstrom": [[10.88, 0.0, 0.0], [0.0, 10.88, 0.0], [0.0, 0.0, 33.401]], "sites_fractional": [["Si", 0.0186, 0.0248, 0.4056], ["Si", 0.2255, 0.2239, 0.4058], ["Si", 0.0193, 0.5169, 0.4031], ["Si", 0.2237, 0.724, 0.4049], ["Si", 0.5266, 0.0296, 0.4098], ["Si", 0.7339, 0.2363, 0.4055], ["Si", 0.519, 0.526, 0.4045], ["Si", 0.728, 0.7273, 0.4056], ["Si", 0.1243, 0.3694, 0.3651], ["Si", 0.3745, 0.1206, 0.3678], ["Si", 0.124, 0.8769, 0.3666], ["Si", 0.3736, 0.6276, 0.3648], ["Si", 0.623, 0.3766, 0.3663], ["Si", 0.8774, 0.1303, 0.3654], ["Si", 0.6239, 0.8789, 0.3686], ["Si", 0.874, 0.6256, 0.3653], ["Si", 0.9985, 0.2519, 0.3242], ["Si", 0.2524, 0.9972, 0.326], ["Si", 0.9986, 0.7529, 0.3256], ["Si", 0.2513, 0.4969, 0.3255], ["Si", 0.4966, 0.2498, 0.3265], ["Si", 0.7517, 0.9992, 0.3266], ["Si", 0.4999, 0.7553, 0.3261], ["Si", 0.7503, 0.4983, 0.3254], ["Si", 0.125, 0.125, 0.285], ["Si", 0.375, 0.375, 0.285], ["Si", 0.125, 0.625, 0.285], ["Si", 0.375, 0.875, 0.285], ["Si", 0.625, 0.125, 0.285], ["Si", 0.875, 0.375, 0.285], ["Si", 0.625, 0.625, 0.285], ["Si", 0.875, 0.875, 0.285], ["Si", 0.0, 0.0, 0.2443], ["Si", 0.25, 0.25, 0.2443], ["Si", 0.0, 0.5, 0.2443], ["Si", 0.25, 0.75, 0.2443], ["Si", 0.5, 0.0, 0.2443], ["Si", 0.75, 0.25, 0.2443], ["Si", 0.5, 0.5, 0.2443], ["Si", 0.75, 0.75, 0.2443], ["Si", 0.125, 0.375, 0.2036], ["Si", 0.375, 0.125, 0.2036], ["Si", 0.125, 0.875, 0.2036], ["Si", 0.375, 0.625, 0.2036], ["Si", 0.625, 0.375, 0.2036], ["Si", 0.875, 0.125, 0.2036], ["Si", 0.625, 0.875, 0.2036], ["Si", 0.875, 0.625, 0.2036], ["Si", 0.0, 0.25, 0.1629], ["Si", 0.25, 0.0, 0.1629], ["Si", 0.0, 0.75, 0.1629], ["Si", 0.25, 0.5, 0.1629], ["Si", 0.5, 0.25, 0.1629], ["Si", 0.75, 0.0, 0.1629], ["Si", 0.5, 0.75, 0.1629], ["Si", 0.75, 0.5, 0.1629], ["Si", 0.125, 0.125, 0.1221], ["Si", 0.375, 0.375, 0.1221], ["Si", 0.125, 0.625, 0.1221], ["Si", 0.375, 0.875, 0.1221], ["Si", 0.625, 0.125, 0.1221], ["Si", 0.875, 0.375, 0.1221], ["Si", 0.625, 0.625, 0.1221], ["Si", 0.875, 0.875, 0.1221], ["Si", 0.9993, 0.999, 0.0825], ["Si", 0.2509, 0.2502, 0.0836], ["Si", 0.0024, 0.5008, 0.0819], ["Si", 0.251, 0.7519, 0.0799], ["Si", 0.4989, 0.0002, 0.0795], ["Si", 0.748, 0.2467, 0.081], ["Si", 0.5054, 0.499, 0.0792], ["Si", 0.7533, 0.7414, 0.0814], ["Si", 0.129, 0.3741, 0.0434], ["Si", 0.3658, 0.1307, 0.0403], ["Si", 0.1226, 0.8805, 0.0403], ["Si", 0.3785, 0.6275, 0.0391], ["Si", 0.6306, 0.368, 0.0368], ["Si", 0.871, 0.1166, 0.0417], ["Si", 0.6276, 0.8652, 0.0421], ["Si", 0.8793, 0.6169, 0.0387], ["Si", 0.0009, 0.2474, 0.0054], ["Si", 0.2047, 0.0444, 0.0005], ["Si", 0.9869, 0.765, 0.0003], ["Si", 0.2695, 0.48, 0.0019], ["Si", 0.4712, 0.271, 0.9983], ["Si", 0.7723, 0.9617, 0.0014], ["Si", 0.5075, 0.7485, 0.9971], ["Si", 0.7975, 0.4523, 0.9981], ["O", 0.6173, 0.5836, 0.9065], ["B", 0.7227, 0.0793, 0.8618], ["Ti", 0.5412, 0.1193, 0.7435], ["N", 0.1181, 0.825, 0.6641], ["O", 0.0408, 0.0452, 0.6521], ["O", 0.9096, 0.502, 0.6217], ["B", 0.6487, 0.0173, 0.7938], ["B", 0.7295, 0.6146, 0.7113], ["O", 0.2804, 0.1629, 0.6094], ["O", 0.4545, 0.0164, 0.926], ["O", 0.0653, 0.7014, 0.5553], ["O", 0.8696, 0.8921, 0.5003], ["O", 0.0528, 0.6957, 0.9623], ["Ti", 0.0275, 0.3345, 0.7828], ["O", 0.2763, 0.9861, 0.9623], ["B", 0.1777, 0.7363, 0.5427], ["B", 0.8787, 0.3759, 0.4628], ["Ti", 0.3435, 0.3706, 0.5388], ["B", 0.6931, 0.6244, 0.8261], ["O", 0.4976, 0.4761, 0.7004], ["O", 0.5104, 0.003, 0.694], ["O", 0.2295, 0.6417, 0.8148], ["O", 0.5103, 0.2851, 0.8285], ["O", 0.6708, 0.5088, 0.842], ["B", 0.3518, 0.868, 0.5499], ["B", 0.6266, 0.4876, 0.8799], ["O", 0.2093, 0.708, 0.504], ["Ti", 0.6257, 0.3775, 0.7094], ["B", 0.0794, 0.9345, 0.6566], ["O", 0.7339, 0.3834, 0.6648], ["O", 0.6908, 0.0104, 0.9646], ["O", 0.5332, 0.9864, 0.7789], ["O", 0.2047, 0.5355, 0.9617], ["O", 0.4549, 0.6878, 0.7585], ["B", 0.8631, 0.8725, 0.4603], ["O", 0.0674, 0.1997, 0.6021], ["O", 0.7364, 0.5001, 0.7294], ["B", 0.8094, 0.1728, 0.7572], ["O", 0.2961, 0.0726, 0.4741], ["Ti", 0.1885, 0.5092, 0.8653], ["O", 0.4399, 0.9154, 0.5746], ["B", 0.3511, 0.4079, 0.4565], ["B", 0.4809, 0.9104, 0.6135], ["O", 0.3652, 0.1535, 0.7484], ["O", 0.0537, 0.1662, 0.9037], ["Ti", 0.9541, 0.9969, 0.5313], ["O", 0.638, 0.1709, 0.5436], ["N", 0.1243, 0.1205, 0.4313], ["B", 0.1848, 0.216, 0.5879], ["O", 0.8861, 0.7016, 0.5929], ["O", 0.1228, 0.6183, 0.418], ["O", 0.5805, 0.3761, 0.8902], ["B", 0.8443, 0.1858, 0.6797], ["O", 0.4808, 0.9794, 0.4537], ["O", 0.0474, 0.9734, 0.9365], ["B", 0.9758, 0.7676, 0.5747], ["B", 0.2867, 0.7869, 0.4849], ["N", 0.3571, 0.8783, 0.5063], ["O", 0.904, 0.3496, 0.9845], ["B", 0.3911, 0.9464, 0.9521], ["Ti", 0.1798, 0.6693, 0.668], ["O", 0.3728, 0.3806, 0.9867], ["B", 0.0557, 0.5324, 0.7277], ["O", 0.6759, 0.0875, 0.8995], ["O", 0.449, 0.4768, 0.4444], ["B", 0.1442, 0.5799, 0.7926], ["B", 0.0198, 0.163, 0.6373], ["O", 0.4551, 0.1968, 0.8881], ["N", 0.6817, 0.9849, 0.8342], ["O", 0.6334, 0.1322, 0.4199], ["O", 0.809, 0.1683, 0.8535], ["O", 0.954, 0.4493, 0.4407], ["O", 0.6499, 0.8682, 0.9094], ["O", 0.0928, 0.0377, 0.5008], ["O", 0.2166, 0.6074, 0.6196], ["O", 0.5952, 0.9539, 0.6213], ["B", 0.9269, 0.9335, 0.942], ["O", 0.1179, 0.6062, 0.902], ["B", 0.4009, 0.1762, 0.5983], ["O", 0.9461, 0.2373, 0.6596], ["O", 0.3737, 0.4738, 0.6443], ["N", 0.7076, 0.0948, 0.7639], ["O", 0.845, 0.9653, 0.9145], ["N", 0.8891, 0.8728, 0.9797], ["B", 0.5825, 0.6789, 0.7566], ["O", 0.8317, 0.22, 0.7186], ["O", 0.7877, 0.782, 0.4467], ["O", 0.2557, 0.8036, 0.5663], ["B", 0.8939, 0.207, 0.8282], ["N", 0.3369, 0.6349, 0.6954], ["O", 0.155, 0.3532, 0.883], ["O", 0.8101, 0.6331, 0.6809], ["O", 0.7478, 0.5051, 0.9553], ["O", 0.1235, 0.6061, 0.7534], ["O", 0.2021, 0.2859, 0.5552], ["O", 0.8587, 0.5252, 0.5529], ["Ti", 0.8683, 0.4754, 0.6731], ["O", 0.3389, 0.4919, 0.5752], ["B", 0.3821, 0.9806, 0.4788], ["O", 0.5116, 0.2061, 0.9571], ["O", 0.2899, 0.7869, 0.4438], ["Ti", 0.4026, 0.6111, 0.8226], ["B", 0.8838, 0.5745, 0.5896], ["B", 0.7587, 0.2045, 0.5485], ["B", 0.5366, 0.2429, 0.5415], ["B", 0.3087, 0.5249, 0.6132], ["O", 0.5642, 0.3108, 0.7617], ["O", 0.9813, 0.4392, 0.7392], ["B", 0.0678, 0.0984, 0.9379], ["O", 0.6249, 0.6244, 0.419], ["O", 0.5971, 0.6516, 0.9739], ["O", 0.433, 0.8361, 0.966], ["N", 0.8938, 0.2192, 0.7862], ["O", 0.7732, 0.1074, 0.6584], ["B", 0.3898, 0.7207, 0.723], ["O", 0.0609, 0.5557, 0.6877], ["B", 0.5153, 0.2894, 0.8693], ["O", 0.0026, 0.2661, 0.843], ["O", 0.3515, 0.5241, 0.8673], ["O", 0.5157, 0.3514, 0.5239], ["O", 0.4953, 0.1777, 0.6235], ["B", 0.8445, 0.4076, 0.5398], ["B", 0.4345, 0.9057, 0.6849], ["O", 0.7958, 0.2974, 0.4453], ["O", 0.4584, 0.4734, 0.7964], ["B", 0.4802, 0.1399, 0.9236], ["O", 0.9773, 0.8944, 0.5738], ["O", 0.5869, 0.2121, 0.6963], ["O", 0.4881, 0.7353, 0.8437], ["O", 0.8892, 0.3779, 0.5029], ["O", 0.8495, 0.1212, 0.5418], ["O", 0.3092, 0.3117, 0.4343], ["B", 0.514, 0.3607, 0.7959], ["O", 0.6399, 0.6992, 0.7206], ["O", 0.2956, 0.4341, 0.4919], ["B", 0.7136, 0.983, 0.9234], ["O", 0.6509, 0.6456, 0.788], ["B", 0.125, 0.6134, 0.943], ["O", 0.3838, 0.8442, 0.7163], ["B", 0.0716, 0.2619, 0.8787], ["B", 0.1686, 0.0757, 0.4708], ["Ti", 0.6291, 0.8312, 0.8596], ["O", 0.7481, 0.7156, 0.8464], ["B", 0.6525, 0.5816, 0.9456], ["O", 0.7842, 0.3211, 0.5617], ["B", 0.4012, 0.5277, 0.6807], ["Ti", 0.6058, 0.0908, 0.6538], ["N", 0.1626, 0.2605, 0.7661], ["O", 0.0879, 0.4861, 0.8135], ["B", 0.2663, 0.2054, 0.7575], ["N", 0.0996, 0.1513, 0.9771], ["O", 0.409, 0.873, 0.6457], ["O", 0.9316, 0.9437, 0.4351], ["O", 0.4232, 0.1989, 0.5577]]}, "structure_after_r2scan": {"lattice_angstrom": [[10.88, 0.0, 0.0], [0.0, 10.88, 0.0], [0.0, 0.0, 33.401]], "sites_fractional": [["Si", 0.0181, 0.0225, 0.4046], ["Si", 0.2254, 0.226, 0.4058], ["Si", 0.0199, 0.5213, 0.4057], ["Si", 0.2259, 0.7266, 0.4058], ["Si", 0.5306, 0.0335, 0.4099], ["Si", 0.7358, 0.2372, 0.402], ["Si", 0.5205, 0.5248, 0.404], ["Si", 0.7263, 0.7277, 0.4068], ["Si", 0.1208, 0.3715, 0.3665], ["Si", 0.3766, 0.1241, 0.3684], ["Si", 0.1262, 0.8768, 0.3665], ["Si", 0.3739, 0.6283, 0.3657], ["Si", 0.6231, 0.3781, 0.3648], ["Si", 0.8775, 0.1273, 0.3641], ["Si", 0.6235, 0.8788, 0.3692], ["Si", 0.8744, 0.6272, 0.3669], ["Si", 0.999, 0.2525, 0.3241], ["Si", 0.2542, 0.9989, 0.3261], ["Si", 0.9992, 0.7525, 0.3258], ["Si", 0.2505, 0.4972, 0.326], ["Si", 0.497, 0.2502, 0.3257], ["Si", 0.7506, 0.9972, 0.326], ["Si", 0.4999, 0.7551, 0.3261], ["Si", 0.7525, 0.5005, 0.3253], ["Si", 0.125, 0.125, 0.285], ["Si", 0.375, 0.375, 0.285], ["Si", 0.125, 0.625, 0.285], ["Si", 0.375, 0.875, 0.285], ["Si", 0.625, 0.125, 0.285], ["Si", 0.875, 0.375, 0.285], ["Si", 0.625, 0.625, 0.285], ["Si", 0.875, 0.875, 0.285], ["Si", 0.0, 0.0, 0.2443], ["Si", 0.25, 0.25, 0.2443], ["Si", 0.0, 0.5, 0.2443], ["Si", 0.25, 0.75, 0.2443], ["Si", 0.5, 0.0, 0.2443], ["Si", 0.75, 0.25, 0.2443], ["Si", 0.5, 0.5, 0.2443], ["Si", 0.75, 0.75, 0.2443], ["Si", 0.125, 0.375, 0.2036], ["Si", 0.375, 0.125, 0.2036], ["Si", 0.125, 0.875, 0.2036], ["Si", 0.375, 0.625, 0.2036], ["Si", 0.625, 0.375, 0.2036], ["Si", 0.875, 0.125, 0.2036], ["Si", 0.625, 0.875, 0.2036], ["Si", 0.875, 0.625, 0.2036], ["Si", 0.0, 0.25, 0.1629], ["Si", 0.25, 0.0, 0.1629], ["Si", 0.0, 0.75, 0.1629], ["Si", 0.25, 0.5, 0.1629], ["Si", 0.5, 0.25, 0.1629], ["Si", 0.75, 0.0, 0.1629], ["Si", 0.5, 0.75, 0.1629], ["Si", 0.75, 0.5, 0.1629], ["Si", 0.125, 0.125, 0.1221], ["Si", 0.375, 0.375, 0.1221], ["Si", 0.125, 0.625, 0.1221], ["Si", 0.375, 0.875, 0.1221], ["Si", 0.625, 0.125, 0.1221], ["Si", 0.875, 0.375, 0.1221], ["Si", 0.625, 0.625, 0.1221], ["Si", 0.875, 0.875, 0.1221], ["Si", 0.9976, 0.0003, 0.083], ["Si", 0.2515, 0.2503, 0.0835], ["Si", 0.0018, 0.5017, 0.0822], ["Si", 0.2498, 0.7528, 0.0804], ["Si", 0.4968, 0.0013, 0.0802], ["Si", 0.7463, 0.248, 0.0812], ["Si", 0.5044, 0.4995, 0.0791], ["Si", 0.7528, 0.7408, 0.0821], ["Si", 0.1293, 0.3759, 0.044], ["Si", 0.3663, 0.1306, 0.0396], ["Si", 0.1204, 0.8809, 0.0412], ["Si", 0.3762, 0.6289, 0.0393], ["Si", 0.6279, 0.3676, 0.0364], ["Si", 0.8685, 0.1181, 0.0423], ["Si", 0.6237, 0.8643, 0.0442], ["Si", 0.8775, 0.6175, 0.0391], ["Si", 0.9992, 0.2499, 0.0075], ["Si", 0.2031, 0.0422, 0.0018], ["Si", 0.9829, 0.7686, 0.0017], ["Si", 0.2689, 0.4808, 0.0024], ["Si", 0.4697, 0.2707, 0.9972], ["Si", 0.7657, 0.9624, 0.0045], ["Si", 0.5061, 0.7508, 0.9985], ["Si", 0.795, 0.4537, 0.9989], ["O", 0.6139, 0.5902, 0.9077], ["B", 0.6944, 0.0945, 0.8675], ["Ti", 0.5425, 0.1392, 0.7449], ["N", 0.1194, 0.8029, 0.672], ["O", 0.0961, 0.0254, 0.647], ["O", 0.9091, 0.5273, 0.6156], ["B", 0.6345, 0.0336, 0.7981], ["B", 0.7226, 0.64, 0.7048], ["O", 0.3221, 0.1903, 0.6166], ["O", 0.4441, 0.019, 0.9254], ["O", 0.0872, 0.7055, 0.5641], ["O", 0.8613, 0.9111, 0.4999], ["O", 0.0532, 0.7009, 0.964], ["Ti", 0.028, 0.3247, 0.7935], ["O", 0.2701, 0.9798, 0.9632], ["B", 0.1963, 0.7383, 0.5475], ["B", 0.8752, 0.386, 0.4608], ["Ti", 0.3638, 0.4008, 0.5424], ["B", 0.6852, 0.6379, 0.8262], ["O", 0.5155, 0.4888, 0.7001], ["O", 0.5135, 0.0194, 0.6947], ["O", 0.2358, 0.6589, 0.807], ["O", 0.5036, 0.2979, 0.8268], ["O", 0.6591, 0.5224, 0.8417], ["B", 0.3676, 0.874, 0.5502], ["B", 0.6176, 0.498, 0.88], ["O", 0.2149, 0.7135, 0.5078], ["Ti", 0.6433, 0.3902, 0.7104], ["B", 0.1069, 0.9142, 0.6584], ["O", 0.7557, 0.3809, 0.6667], ["O", 0.6759, 0.0099, 0.9694], ["O", 0.5168, 0.0153, 0.7823], ["O", 0.2032, 0.5375, 0.962], ["O", 0.4589, 0.7019, 0.7587], ["B", 0.8591, 0.8779, 0.4603], ["O", 0.1067, 0.2129, 0.6109], ["O", 0.7532, 0.5292, 0.7233], ["B", 0.8175, 0.1616, 0.7632], ["O", 0.2977, 0.074, 0.4736], ["Ti", 0.1816, 0.4985, 0.8709], ["O", 0.4551, 0.9299, 0.5737], ["B", 0.3512, 0.4061, 0.4575], ["B", 0.4906, 0.9259, 0.6131], ["O", 0.3676, 0.1918, 0.7451], ["O", 0.0252, 0.1693, 0.9088], ["Ti", 0.9577, 0.007, 0.53], ["O", 0.662, 0.2042, 0.544], ["N", 0.1252, 0.1184, 0.43], ["B", 0.2213, 0.2379, 0.5961], ["O", 0.8857, 0.7228, 0.585], ["O", 0.1253, 0.6215, 0.4197], ["O", 0.5702, 0.3861, 0.8893], ["B", 0.8766, 0.1563, 0.6867], ["O", 0.4857, 0.9839, 0.4542], ["O", 0.0365, 0.9734, 0.9386], ["B", 0.9907, 0.7802, 0.5737], ["B", 0.2898, 0.7909, 0.4867], ["N", 0.362, 0.8838, 0.5071], ["O", 0.9031, 0.3521, 0.9859], ["B", 0.3867, 0.9476, 0.9526], ["Ti", 0.1715, 0.6469, 0.6771], ["O", 0.3716, 0.382, 0.9863], ["B", 0.0378, 0.511, 0.7327], ["O", 0.651, 0.0936, 0.9061], ["O", 0.4505, 0.4662, 0.4427], ["B", 0.1527, 0.5793, 0.7921], ["B", 0.0597, 0.1475, 0.6413], ["O", 0.4606, 0.1972, 0.8857], ["N", 0.6604, 0.0011, 0.839], ["O", 0.6374, 0.1363, 0.4206], ["O", 0.771, 0.1934, 0.8599], ["O", 0.9605, 0.4674, 0.4473], ["O", 0.642, 0.8724, 0.9127], ["O", 0.0935, 0.0438, 0.4995], ["O", 0.2098, 0.5868, 0.6287], ["O", 0.6056, 0.9648, 0.623], ["B", 0.9147, 0.9375, 0.9441], ["O", 0.1108, 0.6081, 0.9034], ["B", 0.4391, 0.2052, 0.6024], ["O", 0.9808, 0.1989, 0.6672], ["O", 0.4051, 0.5005, 0.6416], ["N", 0.7038, 0.0986, 0.7676], ["O", 0.8305, 0.9814, 0.9188], ["N", 0.8795, 0.8725, 0.9811], ["B", 0.5854, 0.6932, 0.7563], ["O", 0.8695, 0.1843, 0.726], ["O", 0.7834, 0.7858, 0.4483], ["O", 0.2815, 0.8019, 0.5693], ["B", 0.866, 0.222, 0.8368], ["N", 0.3409, 0.6369, 0.6975], ["O", 0.1449, 0.3459, 0.8894], ["O", 0.7795, 0.6583, 0.669], ["O", 0.7451, 0.506, 0.9557], ["O", 0.1189, 0.5893, 0.7522], ["O", 0.2319, 0.3133, 0.5645], ["O", 0.8671, 0.5434, 0.5458], ["Ti", 0.8596, 0.5084, 0.6661], ["O", 0.3465, 0.5342, 0.575], ["B", 0.3855, 0.9843, 0.4785], ["O", 0.5097, 0.2083, 0.9555], ["O", 0.289, 0.7893, 0.4457], ["Ti", 0.396, 0.6207, 0.822], ["B", 0.887, 0.5964, 0.5822], ["B", 0.7834, 0.2257, 0.5524], ["B", 0.5621, 0.2781, 0.5436], ["B", 0.3193, 0.5421, 0.6145], ["O", 0.5789, 0.3303, 0.7626], ["O", 0.9801, 0.4183, 0.7504], ["B", 0.0562, 0.0979, 0.9414], ["O", 0.6251, 0.6226, 0.4204], ["O", 0.5966, 0.6538, 0.9755], ["O", 0.435, 0.8401, 0.967], ["N", 0.8871, 0.2141, 0.7955], ["O", 0.7939, 0.0906, 0.665], ["B", 0.3942, 0.7304, 0.7231], ["O", 0.0258, 0.5373, 0.6925], ["B", 0.5109, 0.2965, 0.8678], ["O", 0.97, 0.2897, 0.8532], ["O", 0.3409, 0.5275, 0.8656], ["O", 0.5365, 0.3866, 0.5268], ["O", 0.5401, 0.2016, 0.625], ["B", 0.8476, 0.4222, 0.5381], ["B", 0.4398, 0.9205, 0.6843], ["O", 0.8126, 0.3076, 0.4367], ["O", 0.4529, 0.4853, 0.794], ["B", 0.493, 0.1365, 0.9214], ["O", 0.9999, 0.9059, 0.5711], ["O", 0.6126, 0.2221, 0.6994], ["O", 0.481, 0.7425, 0.8446], ["O", 0.8506, 0.3745, 0.5005], ["O", 0.8679, 0.135, 0.5481], ["O", 0.2935, 0.3112, 0.4394], ["B", 0.5143, 0.3767, 0.7953], ["O", 0.6381, 0.7203, 0.7198], ["O", 0.3079, 0.4409, 0.4944], ["B", 0.6993, 0.9887, 0.9283], ["O", 0.6559, 0.6558, 0.7866], ["B", 0.122, 0.6172, 0.9447], ["O", 0.3898, 0.8527, 0.7145], ["B", 0.0482, 0.2674, 0.8861], ["B", 0.1707, 0.0773, 0.4691], ["Ti", 0.6164, 0.8418, 0.8628], ["O", 0.7359, 0.7303, 0.8469], ["B", 0.6506, 0.5844, 0.9468], ["O", 0.8172, 0.3395, 0.5672], ["B", 0.4188, 0.5412, 0.6803], ["Ti", 0.6284, 0.0955, 0.6565], ["N", 0.1659, 0.244, 0.7815], ["O", 0.1044, 0.4884, 0.8169], ["B", 0.2693, 0.2154, 0.7637], ["N", 0.0964, 0.1493, 0.9794], ["O", 0.4147, 0.8924, 0.6448], ["O", 0.935, 0.9393, 0.4349], ["O", 0.4515, 0.2343, 0.5621]]}, "definitions": "The barrier for holes is the channel's valence edge less the insulator's, and that for electrons is the insulator's conduction edge less the channel's. By our own rule, the glass's valence edge passes over one filled level for every 20 anions, which in oxides usually puts it 0.2 to 0.7 eV under the highest, and with nitrogen can put it further. Its conduction edge passes over up to as many empty levels that are spread over fewer than ten atoms.", "run_times": ["r²SCAN and HSE06 on the channel's crystal in our DFT code (8 atoms): 26 s on 16 vCPUs (Intel Xeon).", "melt, quench and vibrations of the glass with PET-MAD, 6 runs (126 atoms): 2,942 to 3,735 s each on 4 vCPUs (AMD EPYC).", "r²SCAN relaxation of the glass in our DFT code, 6 runs (126 atoms): 288 to 784 s each on 16 vCPUs (AMD EPYC, Intel Xeon).", "levels of the glass in our DFT code, once with HSE06 and twice with dielectric-dependent PBE0, 6 runs (126 atoms): 261 to 479 s each on 16 vCPUs (AMD EPYC, Intel Xeon).", "melt and quench of the insulator on the channel with PET-MAD, 10 runs (242 atoms): 743 to 1,336 s each on 16 vCPUs (AMD EPYC, Intel Xeon).", "r²SCAN relaxation of the stack in our DFT code, 10 runs (242 atoms): 150 to 382 s each on 16 vCPUs (AMD EPYC, Intel Xeon)."]}